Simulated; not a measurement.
{"formula": "Mg30ZnCrO32", "space_group": "P4/mmm", "property": "relaxed structure and formation energy", "method": {"name": "r²SCAN+U (U = 1 eV on Cr)", "program": "dft", "known_error": "On oxides and halides with a U in our tests, it missed measured formation enthalpies by 0.03 eV per atom and volumes by 1% on average. Its competing phases and elements may have used any of our builds. Put on one zero, their energies agreed within 0.13 meV per atom in nine of ten, but about one magnetic run in fifty ended in another state."}, "notes": ["A learned potential took the relaxation's first steps, and DFT finished it. No distortion of lower symmetry was looked for, except any that an order of spins or orbitals brings, so the crystal may be unstable against one.", "The hull is built from a list of measured and predicted phases of these elements, in the same method. Most of those were relaxed by a learned potential and then loosely by DFT, which in a few left the potential's cell as it was.", "The energies of the metals with a U, and of O₂, F₂ and Cl₂, each have a shift that is fitted to measured formation enthalpies.", "A label such as Mg1 counts that element's sites, in the structure's order.", "The formation energy is relative to hcp Mg, hcp Zn, Cr's fitted energy and O₂'s fitted energy.", "Our list of phases has no other structure of this formula, so none was compared.", "The relaxed crystal is itself among the listed phases, one from the Materials Project.", "In our tests on oxides, the gap in r²SCAN with a U missed measured ones by 0.5 eV on average, and was about as often too wide as too narrow.", "r²SCAN+U can choose the wrong magnetic order, or give one to a crystal that really has none."], "caution": "Some of these results are doubtful; see the notes after them.", "values": {"formation_energy_eV_per_atom": -2.953, "energy_above_hull_meV_per_atom": 27, "band_gap_eV": 1.62, "density_g_per_cm3": 3.77, "volume_Å3_per_atom": 9.36, "magnetic_order": "ferromagnetic", "kind_of_order_is_decided_in_this_method": false, "net_moment_μB_per_formula_unit": 4.0, "dimensions_of_bonding": 3, "is_polar": false, "nearest_neighbours_Å": {"Zn–O": 2.0, "Mg–O": 2.04, "Cr–O": 2.1}, "neighbours": {"Mg1, Mg2, Mg3, Mg4, Mg5, Mg6, Mg7 and Mg8": "6 O at 2.04 to 2.14 Å [MgO₆ octahedron]", "Zn": "6 O (2 at 2.00 and 4 at 2.17 Å) [ZnO₆ octahedron]", "Cr": "6 O (4 at 2.10 and 2 at 2.24 Å) [CrO₆ octahedron]", "O1, O3, O4, O5 and O8": "6 Mg at 2.10 to 2.13 Å", "O2": "1 Zn at 2.00 Å, 4 Mg at 2.10 Å and 1 Cr at 2.24 Å", "O6": "5 Mg (1 at 2.04 and 4 at 2.10 Å) and 1 Zn at 2.17 Å", "O7": "1 Cr at 2.10 Å and 5 Mg (3 at 2.11 and 2 at 2.14 Å)"}, "shortest_distances_of_other_pairs_Å": {"Mg–Zn": 2.97, "Mg–Mg": 2.97, "Mg–Cr": 2.98}, "lowest_mixture_of_other_formulas": [{"formula": "MgO", "space_group": "Fm-3m", "share_of_atoms": 0.938, "formation_energy_eV_per_atom": -3.047, "structure_is_from": "the Materials Project"}, {"formula": "ZnCr2O4", "space_group": "Fd-3m", "share_of_atoms": 0.055, "formation_energy_eV_per_atom": -2.261, "structure_is_from": "the Materials Project"}, {"formula": "Zn", "share_of_atoms": 0.008}], "energy_above_that_mixture_meV_per_atom": 27}, "structure": {"cell": {"a": 8.41, "c": 8.468}, "sites": [["Mg", "1a", 0, 0, 0], ["Mg", "1b", 0, 0, 0.5], ["Mg", "2e", 0, 0.5, 0.5], ["Mg", "2f", 0, 0.5, 0], ["Mg", "4j", 0.25, 0.25, 0], ["Mg", "4k", 0.2496, 0.2496, 0.5], ["Mg", "8s", 0.2502, 0, 0.2497], ["Mg", "8t", 0.2503, 0.5, 0.2474], ["Zn", "1c", 0.5, 0.5, 0], ["Cr", "1d", 0.5, 0.5, 0.5], ["O", "2g", 0, 0, 0.2506], ["O", "2h", 0.5, 0.5, 0.2357], ["O", "4i", 0, 0.5, 0.2516], ["O", "4l", 0.2491, 0, 0], ["O", "4m", 0.2502, 0, 0.5], ["O", "4n", 0.2426, 0.5, 0], ["O", "4o", 0.2506, 0.5, 0.5], ["O", "8r", 0.2503, 0.2503, 0.2503]], "relaxed_in": "r²SCAN+U (U = 1 eV on Cr)", "before_relaxation": {"source": "a calculated one from the Materials Project", "space_group": "P4/mmm", "cell": {"a": 8.52, "c": 8.567}, "sites": [["Mg", "1a", 0, 0, 0], ["Mg", "1b", 0, 0, 0.5], ["Mg", "2e", 0, 0.5, 0.5], ["Mg", "2f", 0, 0.5, 0], ["Mg", "4j", 0.25, 0.25, 0], ["Mg", "4k", 0.2494, 0.2494, 0.5], ["Mg", "8s", 0.2501, 0, 0.2499], ["Mg", "8t", 0.2499, 0.5, 0.2475], ["Zn", "1c", 0.5, 0.5, 0], ["Cr", "1d", 0.5, 0.5, 0.5], ["O", "2g", 0, 0, 0.2506], ["O", "2h", 0.5, 0.5, 0.2375], ["O", "4i", 0, 0.5, 0.2512], ["O", "4l", 0.2491, 0, 0], ["O", "4m", 0.2499, 0, 0.5], ["O", "4n", 0.2423, 0.5, 0], ["O", "4o", 0.2495, 0.5, 0.5], ["O", "8r", 0.2503, 0.2503, 0.2502]]}}, "notes_on_the_results": {"notes": ["Another state ties with parallel spins, which are shown by convention.", "Through its 6 O, each Mg shares edges with 10 to 12 Mg, 0 to 1 Zn and 0 to 1 Cr, and corners with 4 to 6 Mg (Mg–O–Mg 175 to 180°), 0 to 2 Zn and 0 to 2 Cr. Through its 6 O, Zn shares edges with 12 Mg, and corners with 4 Mg and 2 Cr. Through its 6 O, Cr shares edges with 12 Mg, and corners with 4 Mg and 2 Zn.", "The magnetic order is undecided, since the lowest states are too close to rank with confidence. The spins lie 8.4 Å or more apart and hardly couple, so they would be paramagnetic at all but the lowest temperatures.", "Occupations of the d shells' natural orbitals, out of 1 for each spin, with U = 1 eV on Cr: Cr, majority 1.00 × 3, 0.97, 0.23 and minority 0.16, 0.12, 0.07, 0.06 × 2.", "The electrons with a U may settle in several states, and this is the lowest that a search found in this cell.", "Whether the band gap is direct is left open, since the calculated cell is nearly 32 copies of a smaller one, whose bands it folds together."]}, "run_times": {"relaxation_and_ground_state": ["The learned potential PET-OMat, first guess at the structure, which DFT may not use (64 atoms): 19 s on 4 vCPUs (Intel Xeon).", "r²SCAN+U single point, 5 runs (spin-polarised): from 10 s (64 atoms, 3×3×3 k-mesh) to 62 s (128 atoms, 4×4×4 k-mesh) on 16 vCPUs (AMD EPYC), summing to 2.6 min.", "r²SCAN+U single point, 8 runs (spin-polarised): from 23 s (64 atoms, 3×3×3 k-mesh) to 2.9 min (64 atoms, 128 k-points) on 4 vCPUs, summing to 9.2 min.", "r²SCAN+U single point (128 atoms, 8 k-points, spin-polarised, light settings): 4 s on one H100 GPU.", "r²SCAN+U search for the lowest filling of the orbitals (64 atoms, 4 k-points, spin-polarised, light settings): 73 s on 16 vCPUs (AMD EPYC).", "r²SCAN+U search for the lowest filling of the orbitals (64 atoms, 4 k-points, spin-polarised, light settings): 66 s on 4 vCPUs (Intel Xeon Platinum 8488C).", "r²SCAN+U relaxation (64 atoms, 3×3×3 k-mesh, spin-polarised, 6 steps): 38 s on 16 vCPUs (AMD EPYC).", "r²SCAN+U single point with band energies, 2 runs (64 atoms, 128 k-points, spin-polarised): 56 s (bands at 41 k-points) and 88 s (bands at 52 k-points) on 16 vCPUs (AMD EPYC).", "Together these used 2.5 vCPU-hours and 4 s of an H100."]}}